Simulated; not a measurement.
{"formula": "Cr2ZrSe4", "space_group": "C2/m", "property": "electric field gradients and quadrupole couplings", "method": {"name": "r²SCAN", "program": "dft", "known_error": "In our tests on 74 crystals, none a known magnet or with a U, 83 quadrupole couplings lay typically 10% from the measured ones, but small ones can be far off, and in four salts with nearly degenerate d orbitals Fe's Mössbauer splittings were mostly 1.6 to 3 times too large."}, "notes": ["The gradients are for atoms at rest. Vzz is the tensor's principal value of largest size. A coupling is the size of eQVzz/h, for the isotope's tabulated quadrupole moment Q (Stone, IAEA, INDC(NDS)-0833, 2021). A site's number counts its element's sites in the structure's order.", "The gradients are those of the magnetic state, whose order, uneven filling of the orbitals or slight distortion can give a site a gradient or an asymmetry that the structure's symmetry forbids. Where it makes a site's atoms differ, the largest is given. An NQR line leaves out the hyperfine field of that order, which would split it.", "The remaining notes are on the crystal's structure and ground state.", "Without a U, r²SCAN can turn an insulating sulfide or selenide with moments into a metal, as r²SCAN did GaV₄S₈ in our tests, though most such metals had no gap in HSE06 either.", "r²SCAN can give a metal moments that are too large, or that the real one lacks, and can choose the wrong order.", "r²SCAN puts the magnetic metals Cr, Fe and Co too low in energy beside many of their compounds, so this crystal's energy above the hull may be too high."], "caution": "Some of these results are doubtful; see the notes after them.", "values": {"sites": {"Cr": {"Vzz_1e21_V_per_m2": -0.46, "asymmetry": 0.54, "Vzz_axis": "at 76° to its shortest bond (to Se)", "isotope": "53Cr", "quadrupole_coupling_size_MHz": 1.65, "highest_NQR_line_MHz": 0.867}, "Zr": {"Vzz_1e21_V_per_m2": -2.47, "asymmetry": 0.63, "isotope": "91Zr", "quadrupole_coupling_size_MHz": 10.5, "highest_NQR_line_MHz": 2.95}, "Se1": {"Vzz_1e21_V_per_m2": 2.48, "asymmetry": 0.33}, "Se2": {"Vzz_1e21_V_per_m2": -1.04, "asymmetry": 0.82}}}, "structure": {"cell": {"a": 14.071, "b": 3.705, "c": 6.573, "beta": 118.25}, "sites": [["Cr", "4i", 0.2599, 0, 0.2417], ["Zr", "2a", 0, 0, 0], ["Se", "4i", 0.1293, 0, 0.8034], ["Se", "4i", 0.3635, 0, 0.6983]], "relaxed_in": "r²SCAN", "starting_structure": "a calculated one from the Open Quantum Materials Database"}, "ground_state": {"method": "r²SCAN", "program": "dft", "energy_above_hull_meV_per_atom": 42, "magnetic_order": "ferromagnetic"}, "notes_on_the_results": {"notes": ["At Cr, a coarser mesh of k-points changes the gradient by 6%.", "By Löwdin's projections, Cr's d orbitals hold 4.77 electrons, and dxy + dx²−y² − (dxz + dyz)/2 − dz² is −0.02, with z along the axis of Vzz. These counts move charge from anions to cations, so they compare only between sites with like neighbours, and to about 0.03 electron. A positive imbalance makes Vzz more positive, but uneven p orbitals, which aren't counted, often outweigh it.", "At Zr, Se1 and Se2, a coarser mesh of k-points may change the gradient by up to a quarter, or by 0.04 × 10²¹ V/m² where it is small.", "Where the asymmetry is near 1, Vzz's sign and axis say little."]}, "run_times": {"this_property": ["r²SCAN single point with electric field gradients, 2 runs (7 atoms, spin-polarised): 32 s (1,296 k-points) and 4.5 min (3,024 k-points) on 16 vCPUs.", "r²SCAN single point (7 atoms, 648 k-points, spin-polarised): 55 s on 16 vCPUs (Intel Xeon).", "Together these used 96 vCPU-minutes."]}}